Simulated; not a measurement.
{"material": "Two layers of ZrSe₂, antiparallel, under a vertical pressure of 4 GPa", "series": ["Two layers of ZrSe₂, antiparallel: the vertical pressure changes"], "method": "Plane-wave PAW DFT in VASP, with static nuclei and a dipole correction, for a free-standing stack. It's relaxed in r²SCAN+rVV10 at 380 eV and 12×12 k-points, and again in each of rev-vdW-DF2, optB86b-vdW and LDA, on that method's own lattice. The lattice is the lone layer's. HSE06-D3(BJ) gives single points on the r²SCAN+rVV10 structures, at 350 eV and 9×9 k-points. Levels are generalised Kohn–Sham ones, on the mesh and the lines of symmetry, or for HSE06 on its mesh and at the main method's edges and valleys. Spin–orbit coupling is left out unless it's named, and starts with spin were tried in r²SCAN+rVV10. Each layer's type of structure is assumed, and it may never have been made in that form. The whole upper layer is shifted along the cell's long diagonal, and at each shift only its mean place in the plane is held. Each stacking keeps its symmetry, which in the hollows is threefold. Barriers and stresses are read from a Fourier series through those energies and slopes. The pressure is a constant force on the outermost atoms, whose work the energies include. Real bilayers switch by moving their walls, so the barrier gives no coercive field. The FFT grids are set by hand, so that compared runs share them, and VASP warns wherever one is under its accurate size.", "definitions": "In the eclipsed stacking the facing anions lie over each other, and the hollow ones are a third and two thirds of the cell's long diagonal from it. A stacking's letters are its planes' sites from the bottom, with capitals for the anions and a space between layers. Two layers are parallel if the sites run the same way from the first plane of each to its second. The binding energy is against the layers alone on the same lattice, per area of one interface, and a spacing is between the facing planes of atoms. The potential's step is the electrostatic potential in the vacuum above less that below, and so is positive where the dipole points up. An electron's vacuum level is that much higher below than above. The polarisation is the dipole per area, which is ε₀ times the step. The moved electrons are those that cross the middle of a gap as the layers are put together.", "known_errors": ["Against measurements, r²SCAN+rVV10's mean absolute error, as a share of their mean, is 16% for the steps of BN's and four dichalcogenides' parallel stacks of 2 to 6 layers (chiefly Wang et al., arXiv:2108.07659, and Cao et al., arXiv:2407.20303; 14 values, mostly too low; 18% in changes between like cases, with 13 of 16 the right way; mark met); 2.8% for a BN bilayer's steps up to 1.7 GPa (arXiv:2609.30491; 5 values, mostly too high; 13% in changes between like cases, with 10 of 10 the right way; mark met); 6% for the splittings at K between the layers of WSe₂ (2 values; 36% in changes between like cases, with 1 of 1 the right way; mark met); 7% for bilayers' shear modes (10 values, mostly too low; 29% in changes between like cases, with 4 of 4 the right way; mark met); 6% for their breathing modes (7 values, mostly too low; 48% in changes between like cases, with 5 of 5 the right way; mark met); 51% for a shear wall's width in WS₂ (Weston et al., arXiv:1911.12664, who don't define it; 1 value, too high; mark missed); 0.3% for hexagonal layers' lattice constants, against their bulk crystals' (11 values, mostly too high; 2.2% in changes between like cases, with 53 of 53 the right way; mark met); 1.6% for the distances between layers' middles, against their bulk crystals' (13 values, mostly too high; 3.4% in changes between like cases, with 67 of 67 the right way; mark met). The marks are our own, and were set beforehand.", "Barriers and binding energies weren't checked against measurements. In an early sample of these bilayers, the bridge's energy differs from the RPA's by 6% (40 cases, and 30% at worst) in r²SCAN+rVV10, and by 77% (40 cases, mostly above, and 124% at worst) in HSE06-D3(BJ). Neither the RPA nor HSE06-D3(BJ) has its own spacings, on which that energy depends steeply.", "The LDA has no long-range dispersion. Its binding energies in an early sample of bilayers differ from r²SCAN+rVV10's by 34% (144 cases, mostly below, and 50% at worst).", "In an early sample, Quantum ESPRESSO differs from VASP by 7% (47 cases, mostly below, and at worst −9.9 against +1.9 mV) in the step, and 11% (56 cases, mostly below, and 18% at worst) in the bridge's energy. Each such percentage is the sum of the differences' sizes over the sum of the values'. A later case can differ by more than the sample's worst.", "A Janus layer's own step differs between the codes through Quantum ESPRESSO's potentials, which were made for PBE. In one MoSSe layer its step is 11% under VASP's with PseudoDojo's and 5% over with SG15's, while harder potentials move VASP's by under 2%.", "Band edges and gaps weren't checked against measurements. These methods' gaps, HSE06's included, are usually under a free layer's quasiparticle gap."], "layers_from_the_bottom": [{"layer": "ZrSe₂", "structure": "octahedral (T)", "r²SCAN+rVV10": {"own_lattice_constant_A": 3.791, "strain_percent": 0.0, "size_of_its_own_step_V": 0.0}}], "symmetry": "The two hollow stackings are each other's mirror images, with the same energy and opposite dipoles. So only the first is listed, and the bridge and the eclipsed stacking have no vertical dipole.", "lattice_constant_A": {"r²SCAN+rVV10": 3.791, "rev-vdW-DF2": 3.768, "optB86b-vdW": 3.763, "LDA": 3.709}, "stackings": {"first hollow": {"sites": "AbC AcB", "spacing_A": {"r²SCAN+rVV10": 2.779, "rev-vdW-DF2": 2.709, "optB86b-vdW": 2.712, "LDA": 2.621}, "potential's_step_mV": {"r²SCAN+rVV10": 79.3, "rev-vdW-DF2": 103.9, "optB86b-vdW": 105.2, "LDA": 132.5, "HSE06-D3(BJ)": 70.8}, "upward_force_left_on_the_upper_layer_eV_per_A_per_cell": {"HSE06-D3(BJ)": -0.204}, "electrons_moved_up_1e12_per_cm2": {"r²SCAN+rVV10": [-1.94]}, "rise_of_the_mean_potential_at_the_atoms_between_the_layers_mV": {"r²SCAN+rVV10": 62.0, "rev-vdW-DF2": 82.6, "rev-vdW-DF2 with spin–orbit coupling": 81.9, "optB86b-vdW": 84.0, "LDA": 102.1, "HSE06": 54.4}, "shear_mode_of_rigid_layers_per_cm": {"r²SCAN+rVV10": 22.1, "rev-vdW-DF2": 22.4, "optB86b-vdW": 22.4, "LDA": 22.2}, "breathing_mode_of_rigid_layers_per_cm": {"r²SCAN+rVV10": 52.4, "rev-vdW-DF2": 53.5, "optB86b-vdW": 53.3, "LDA": 56.3}, "gap_eV": {"r²SCAN+rVV10": 0.8, "LDA": 0.168, "HSE06": 1.152}, "valence_and_conduction_edges_against_the_vacuum_above_eV": {"r²SCAN+rVV10": [-5.927, -5.127], "LDA": [-5.553, -5.385], "HSE06": [-6.119, -4.967]}, "their_places": {"r²SCAN+rVV10": ["Γ, with 66% and 34% on the layers from the bottom", "M, with 15% and 85% on the layers from the bottom"], "rev-vdW-DF2 with spin–orbit coupling": ["Γ, with 68% and 32% on the layers from the bottom", "M, with 12% and 88% on the layers from the bottom"], "HSE06": ["Γ, with 64% and 36% on the layers from the bottom", "M, with 22% and 78% on the layers from the bottom"]}}, "bridge": {"sites": "midway between the hollows", "energy_over_the_first_hollow_meV_per_cell": {"r²SCAN+rVV10": 37.03, "LDA": 34.1, "HSE06-D3(BJ)": 47.04}, "spacing_A": {"r²SCAN+rVV10": 2.853, "LDA": 2.694}, "upward_force_left_on_the_upper_layer_eV_per_A_per_cell": {"HSE06-D3(BJ)": -0.19}}, "eclipsed": {"sites": "AbC CbA", "energy_over_the_first_hollow_meV_per_cell": {"r²SCAN+rVV10": 215.36, "rev-vdW-DF2": 210.32, "optB86b-vdW": 209.74, "LDA": 192.28, "HSE06-D3(BJ)": 264.99}, "spacing_A": {"r²SCAN+rVV10": 3.243, "rev-vdW-DF2": 3.171, "optB86b-vdW": 3.171, "LDA": 3.071}, "upward_force_left_on_the_upper_layer_eV_per_A_per_cell": {"HSE06-D3(BJ)": -0.165}}}, "sliding_between_the_hollows": {"change_in_the_step_from_the_first_to_the_second_mV": {"r²SCAN+rVV10": -158.6, "rev-vdW-DF2": -207.7, "optB86b-vdW": -210.5, "LDA": -265.1, "HSE06-D3(BJ)": -141.5}, "half_the_change_in_polarisation_pC_per_m": {"r²SCAN+rVV10": 0.702, "rev-vdW-DF2": 0.92, "optB86b-vdW": 0.932, "LDA": 1.173, "HSE06-D3(BJ)": 0.627}, "methods_agree_on_that_change's_sign": "yes", "barrier_from_the_lower_hollow_meV_per_cell": {"r²SCAN+rVV10": 37.03, "LDA": 34.1}, "barrier_from_the_lower_hollow_meV_per_A2": {"r²SCAN+rVV10": 2.975, "LDA": 2.862}, "largest_shear_stress_out_of_the_lower_hollow_MPa": {"r²SCAN+rVV10": 679.0, "rev-vdW-DF2": 687.0, "optB86b-vdW": 684.0, "LDA": 670.0}}, "lone_wall_between_opposite_domains": {"model": "These are worked out from each method's sliding curve and the layer's stiffness, by the continuum Frenkel–Kontorova model of two flat sheets that share the strain, and not from a cell with a wall in it. A shear wall runs along the slip, and a tensile one across it. The width is the slip over its steepest gradient.", "layer's_C11_and_C12_N_per_m": {"r²SCAN+rVV10": [72.7, 13.8], "rev-vdW-DF2": [67.3, 12.7], "optB86b-vdW": [67.9, 13.0], "LDA": [70.2, 13.5]}, "shear_wall's_energy_eV_per_nm": {"r²SCAN+rVV10": 1.07, "rev-vdW-DF2": 1.029, "optB86b-vdW": 1.027, "LDA": 1.013}, "shear_wall's_width_nm": {"r²SCAN+rVV10": 2.72, "rev-vdW-DF2": 2.6, "optB86b-vdW": 2.61, "LDA": 2.66}, "tensile_wall's_energy_eV_per_nm": {"r²SCAN+rVV10": 1.682, "rev-vdW-DF2": 1.615, "optB86b-vdW": 1.616, "LDA": 1.594}, "tensile_wall's_width_nm": {"r²SCAN+rVV10": 4.27, "rev-vdW-DF2": 4.08, "optB86b-vdW": 4.1, "LDA": 4.19}}, "r²SCAN+rVV10_along_the_long_diagonal": {"shift_from_the_eclipsed_stacking_A": [0.0, 1.094, 2.189, 2.736, 3.283], "energy_meV_per_cell": [215.36, 121.74, 0.0, 20.53, 37.03], "spacing_A": [3.243, 3.03, 2.779, 2.819, 2.853], "potential's_step_mV": [0.0, 26.0, 79.3, 57.5, 0.0]}, "r²SCAN+rVV10_structure_in_the_first_hollow": {"cell_A": [[3.2835, -1.8957, 0.0], [3.2835, 1.8957, 0.0], [0.0, 0.0, 24.0]], "fractional_positions": {"Se": "0.0000 0.0000 0.3135; 0.6667 0.6667 0.4421; 0.0000 0.0000 0.5579; 0.3333 0.3333 0.6864", "Zr": "0.3333 0.3333 0.3776; 0.6667 0.6667 0.6224"}}, "run_times": ["r²SCAN+rVV10 relaxation in VASP, 7 runs (3 to 6 atoms): 65 to 344 s each on 8 vCPUs (AMD EPYC).", "r²SCAN+rVV10 relaxation in VASP, 4 runs (6 atoms): 321 to 1,059 s each on 16 vCPUs (AMD EPYC, Intel Xeon).", "r²SCAN+rVV10 single point and bands in VASP (6 atoms): 91 s on 16 vCPUs (AMD EPYC).", "r²SCAN+rVV10 single points in VASP (6 atoms): 452 s on 8 vCPUs (AMD EPYC).", "rev-vdW-DF2 relaxation in VASP, 9 runs (3 to 6 atoms): 32 to 670 s each on 8 vCPUs (AMD EPYC, Intel Xeon).", "rev-vdW-DF2 single point and bands in VASP (6 atoms): 117 s on 8 vCPUs (AMD EPYC).", "rev-vdW-DF2 single point and bands with spin–orbit coupling in VASP (6 atoms): 232 s on 16 vCPUs (AMD EPYC).", "rev-vdW-DF2 single points in VASP (6 atoms): 280 s on 8 vCPUs (Intel Xeon).", "optB86b-vdW relaxation in VASP, 9 runs (3 to 6 atoms): 21 to 639 s each on 8 vCPUs (AMD EPYC).", "optB86b-vdW single point and bands in VASP (6 atoms): 265 s on 8 vCPUs (AMD EPYC).", "optB86b-vdW single points in VASP (6 atoms): 263 s on 8 vCPUs (AMD EPYC).", "LDA relaxation in VASP, 9 runs (3 to 6 atoms): 14 to 545 s each on 8 vCPUs (AMD EPYC, Intel Xeon).", "LDA single point and bands in VASP (6 atoms): 63 s on 8 vCPUs (AMD EPYC).", "LDA single points in VASP (6 atoms): 140 s on 8 vCPUs (Intel Xeon).", "HSE06-D3(BJ) single point in VASP, 3 runs (6 atoms): 420 to 785 s each on 32 vCPUs (AMD EPYC).", "r²SCAN+rVV10 single points with spin in VASP (6 atoms): 472 s on 8 vCPUs (AMD EPYC).", "r²SCAN+rVV10 single points of the layers, together and alone, in VASP (6 atoms): 185 s on 8 vCPUs (AMD EPYC)."]}